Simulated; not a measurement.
{"formula": "MgCuAu2", "space_group": "P4/mmm", "property": "relaxed structure and formation energy", "method": {"name": "r²SCAN", "program": "our DFT code", "known_error": "On alloys and other crystals with few anions or none in our tests, it missed measured formation enthalpies by 0.05 eV per atom and volumes by 1.5% on average. Its competing phases and elements may have used any of our builds. Put on one zero, their energies agreed within 0.13 meV per atom in nine of ten, but about one magnetic run in fifty ended in another state."}, "notes": ["A learned potential took the relaxation's first steps, and DFT finished it. No distortion of lower symmetry was looked for, except any that an order of spins or orbitals brings, so the crystal may be unstable against one.", "The values with spin–orbit coupling rest on a further run, with no atom moved. All the others leave it out. In our tests on six compounds, our DFT code and VASP differed by 0.01 eV per atom on average in the coupling's effect on the formation energy.", "The hull is built from a list of measured and predicted phases of these elements, in the same method. Most of those were relaxed by a learned potential and then loosely by DFT, which in a few left the potential's cell as it was.", "In our tests the cohesive energies of 22 transition metals missed by 0.4 eV per atom on average, and a compound carries its elements' errors in proportion.", "The states at the Fermi level are averaged over about 0.1 eV.", "The formation energy is relative to hcp Mg, fcc Cu and fcc Au."], "values": {"formation_energy_eV_per_atom": -0.331, "energy_above_hull_meV_per_atom": 27, "cohesive_energy_eV_per_atom": 3.44, "band_gap_eV": 0.0, "states_at_fermi_level_per_eV_per_atom": 0.29, "unenhanced_sommerfeld_coefficient_mJ_per_K2_per_mol_of_atoms": 0.69, "density_g_per_cm3": 12.67, "volume_Å3_per_atom": 15.79, "magnetic_order": "none", "formation_energy_with_spin_orbit_eV_per_atom": -0.342, "band_gap_with_spin_orbit_eV": 0.0, "states_at_fermi_level_with_spin_orbit_per_eV_per_atom": 0.28, "dimensions_of_bonding": 3, "is_polar": false, "nearest_neighbours_Å": {"Cu–Au": 2.77, "Mg–Au": 2.77}, "neighbours": {"Mg": "8 Au at 2.77 Å and 4 Cu at 2.93 Å [cuboctahedron]", "Cu": "8 Au at 2.77 Å and 4 Mg at 2.93 Å [cuboctahedron]", "Au": "4 Mg at 2.77 Å, 4 Cu at 2.77 Å and 4 Au at 2.93 Å [cuboctahedron]"}, "shortest_distances_of_other_pairs_Å": {"Mg–Mg": 3.67, "Cu–Cu": 3.67}, "lowest_mixture_of_other_formulas": [{"formula": "Mg2Au3", "space_group": "I4/mmm", "share_of_atoms": 0.417, "formation_energy_eV_per_atom": -0.533, "structure_is_from": "Alexandria"}, {"formula": "MgAu3", "space_group": "Cmcm", "share_of_atoms": 0.333, "formation_energy_eV_per_atom": -0.408, "structure_is_from": "the Materials Project"}, {"formula": "Cu", "share_of_atoms": 0.25}], "energy_above_that_mixture_meV_per_atom": 27}, "structure": {"cell": {"a": 4.151, "c": 3.667}, "sites": [["Mg", "1a", 0, 0, 0], ["Cu", "1c", 0.5, 0.5, 0], ["Au", "2e", 0, 0.5, 0.5]], "relaxed_in": "r²SCAN", "before_relaxation": {"source": "a calculated one from the Alexandria database", "space_group": "P4/mmm", "cell": {"a": 4.19, "c": 3.731}, "sites": [["Mg", "1a", 0, 0, 0], ["Cu", "1c", 0.5, 0.5, 0], ["Au", "2e", 0, 0.5, 0.5]]}}, "notes_on_the_results": {"notes": ["Another structure of this formula, one built by analogy with a form of CuAu₂Zn, in space group Fm-3m, lies 4 meV per atom below the crystal, which counts as a tie, and has nearly the same volume.", "No lower state came from starting with parallel spins."]}, "run_times": {"relaxation_and_ground_state": ["The learned potential PET-MAD, first guess at the structure, which DFT may not use (4 atoms): 12 s on 4 vCPUs (AMD EPYC).", "Our DFT code, r²SCAN single point, 4 runs (4 atoms): from 6 s (128 k-points, spin-polarised) to 9 s (490 k-points, spin-polarised, light settings) on 4 vCPUs (AMD EPYC), summing to 29 s.", "Our DFT code, r²SCAN relaxation (4 atoms, 588 k-points, 6 steps): 11 s on 4 vCPUs (AMD EPYC).", "Our DFT code, r²SCAN relaxation (4 atoms, 3,146 k-points, 8 steps): 14 s on 16 vCPUs (AMD EPYC).", "Our DFT code, r²SCAN single point with band energies (4 atoms, 686 k-points, bands at 312 k-points): 13 s on 4 vCPUs (AMD EPYC).", "Our DFT code, r²SCAN single point with density of states (4 atoms, 2,304 k-points): 16 s on 4 vCPUs (AMD EPYC).", "Our DFT code, r²SCAN+SOC single point with density of states (4 atoms, 2,304 k-points): 18 s on 16 vCPUs (AMD EPYC).", "Together these used 14 vCPU-minutes."]}}